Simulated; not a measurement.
{"formula": "K2BaUSe4", "space_group": "P2/m", "property": "electric field gradients and quadrupole couplings", "method": {"name": "r²SCAN+rVV10", "program": "dft", "known_error": "In our tests on 74 crystals, none a known magnet or with a U, 83 quadrupole couplings lay typically 10% from the measured ones, but small ones can be far off, and in four salts with nearly degenerate d orbitals Fe's Mössbauer splittings were mostly 1.6 to 3 times too large."}, "notes": ["The gradients are for atoms at rest. Vzz is the tensor's principal value of largest size. A coupling is the size of eQVzz/h, for the isotope's tabulated quadrupole moment Q (Stone, IAEA, INDC(NDS)-0833, 2021). A site's number counts its element's sites in the structure's order.", "Spin–orbit coupling is left out, which can move the gradients at and beside U. In our tests it moved some heavy elements' by next to nothing, and Bi's in Bi₂Se₃ by over half.", "The gradients are those of the magnetic state, whose order, uneven filling of the orbitals or slight distortion can give a site a gradient or an asymmetry that the structure's symmetry forbids. Where it makes a site's atoms differ, the largest is given. An NQR line leaves out the hyperfine field of that order, which would split it.", "The remaining notes are on the crystal's structure and ground state.", "A partly filled 5f shell has several states in r²SCAN, and a calculation can end in one that is up to 0.1 eV per atom above the lowest, with another gap and another ranking of the magnetic orders.", "The ground state's moments on uranium are the spins alone, without the orbital moments that spin–orbit coupling brings. The real moments on uranium, and their order, may be quite different, or they may vanish.", "r²SCAN puts the filled 5f levels of uranium too high and the empty ones too low, so the real gap may be much wider than r²SCAN's.", "r²SCAN+rVV10 can choose the wrong magnetic order, or give one to a crystal that really has none."], "caution": "Some of these results are doubtful; see the notes after them.", "structure": {"cell": {"a": 7.842, "b": 4.426, "c": 7.922, "beta": 108.72}, "sites": [["K", "1a", 0, 0, 0], ["K", "1e", 0.5, 0.5, 0], ["Ba", "1f", 0, 0.5, 0.5], ["U", "1g", 0.5, 0, 0.5], ["Se", "2m", 0.2794, 0, 0.7167], ["Se", "2n", 0.2883, 0.5, 0.2893]], "relaxed_in": "r²SCAN+rVV10", "starting_structure": "a calculated one from the Alexandria database"}, "values": {"sites": {"K1": {"Vzz_1e21_V_per_m2": -0.95, "asymmetry": 0.2, "Vzz_axis": "at 40° to its shortest bond (to Se)", "isotope": "39K", "quadrupole_coupling_size_MHz": 1.38, "highest_NQR_line_MHz": 0.697}, "K2": {"Vzz_1e21_V_per_m2": -1.25, "asymmetry": 0.75, "Vzz_axis": "at 42° to its shortest bond (to Se)", "isotope": "39K", "quadrupole_coupling_size_MHz": 1.83, "highest_NQR_line_MHz": 0.996}, "Ba": {"Vzz_1e21_V_per_m2": -7.75, "asymmetry": 0.84, "isotope": "137Ba", "quadrupole_coupling_size_MHz": 44.2, "highest_NQR_line_MHz": 24.6}, "U": {"Vzz_1e21_V_per_m2": null}, "Se1": {"Vzz_1e21_V_per_m2": 4.26, "asymmetry": 0.76}, "Se2": {"Vzz_1e21_V_per_m2": -5.71, "asymmetry": 0.08}}}, "ground_state": {"method": "r²SCAN+rVV10", "program": "dft", "energy_above_hull_meV_per_atom": 32, "magnetic_order": "ferromagnetic", "kind_of_order_is_decided_in_this_method": false}, "notes_on_the_results": {"notes": ["In 10²¹ V/m², Vzz comes out as −5.09 (asymmetry 0.76) at U. That isn't given as a value, since the f shell may be partly filled, and this calculation can't be relied on for which of its orbitals are filled.", "Where the asymmetry is near 1, Vzz's sign and axis say little.", "The remaining notes are on the crystal's structure and ground state.", "The magnetic order is undecided, since the lowest states are too close to rank with confidence.", "The magnetic order is in doubt, since the runs that ranked the orders may have filled the orbitals differently."]}, "run_times": {"this_property": ["r²SCAN+rVV10 single point with electric field gradients (8 atoms, 144 k-points, spin-polarised): 1.7 min on 16 vCPUs (AMD EPYC)."]}}